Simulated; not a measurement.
{"formula": "LiFePtO4", "space_group": "Imma", "property": "band gap", "method": {"name": "HSE06, without phonons or spin–orbit coupling, but for the values that name the coupling", "program": "dft", "known_error": "In our tests on 44 magnetic insulators of 3d metals, HSE06 missed the measured gap, mostly an edge of absorption, by 0.7 eV on average, and was usually too wide."}, "notes": ["Whether the gap is direct is judged in the zone of the magnetic cell, which is twice as large as the crystal's primitive cell and folds its bands.", "Excitations within a partly filled d shell can absorb light far below this gap.", "That is with the moments along c, and is only an estimate, since a magnet's band edges may be other states in the two methods.", "The remaining notes are on the crystal's structure and ground state.", "r²SCAN+U can choose the wrong magnetic order, or give one to a crystal that really has none."], "structure": {"cell": {"a": 5.934, "b": 6.121, "c": 8.507}, "sites": [["Li", "4e", 0, 0.25, 0.6399], ["Fe", "4c", 0.25, 0.25, 0.25], ["Pt", "4a", 0, 0, 0], ["O", "8h", 0, 0.0257, 0.2381], ["O", "8i", 0.2242, 0.25, 0.0083]], "relaxed_in": "r²SCAN+U (U = 2.5 eV on Fe)", "starting_structure": "a calculated one, made by putting other elements into a structure from the Materials Project or the Crystallography Open Database and relaxing it with the learned potential PET-OMat"}, "values": {"band_gap_eV": 2.72, "gap_type": "direct", "least_direct_gap_eV": 2.72, "band_gap_with_spin_orbit_eV": 2.75, "sizes_of_the_largest_moments_within_atomic_spheres_μB": {"Fe": 4.06, "O": 0.21}}, "ground_state": {"method": "r²SCAN+U", "program": "dft", "energy_above_hull_meV_per_atom": 0, "band_gap_eV": 1.61, "band_gap_with_spin_orbit_eV": 1.64, "magnetic_order": "antiferromagnetic"}, "notes_on_the_results": {"notes": ["The gap with spin–orbit coupling is HSE06's, plus the 0.03 eV that the coupling adds to the gap in r²SCAN+U on this structure."]}, "run_times": {"this_property": ["HSE06 single point with band energies (28 atoms, 24 k-points, bands at 6 k-points, spin-polarised): 53 s on 16 vCPUs (AMD EPYC)."]}}